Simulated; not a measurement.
{"formula": "Li4FeAlO6", "space_group": "C2", "property": "refractive index and optical absorption", "method": {"name": "r²SCAN+U by independent particles, moved to HSE06's gap, without excitons, local fields, phonons or spin–orbit coupling", "program": "dft", "known_error": "We have no test on magnets, and in our tests on 54 other crystals with direct gaps over 1.2 eV, it missed the refractive index measured below the gap by 3% on average."}, "notes": ["In a magnet one shift for all transitions is crude, and those within an ion's own shell, which colour many such crystals, are missing.", "The onsets share the error of HSE06's gap. In our tests on 44 magnetic insulators of 3d metals, HSE06 missed the measured gap, mostly an edge of absorption, by 0.7 eV on average, and was usually too wide.", "The remaining notes are on the crystal's structure and ground state.", "In our tests on oxides, the gap in r²SCAN with a U missed measured ones by 0.5 eV on average, and was about as often too wide as too narrow.", "r²SCAN+U can choose the wrong magnetic order, or give one to a crystal that really has none."], "caution": "The crystal's structure or ground state is in some doubt; see the notes after the results.", "values": {"refractive_index_at_long_wavelengths": 2.32, "electronic_permittivity": 5.38, "refractive_index_at_589_nm": 2.56, "refractive_index_at_589_nm_by_polarisation": {"perpendicular to the ab plane": 2.4, "along b": 2.64, "along a": 2.64}, "birefringence_at_long_wavelengths": 0.172, "birefringence_at_589_nm": 0.242, "abbe_number": 5.7, "onset_of_direct_absorption_at_1_per_μm_eV": 2.93, "onset_above_band_gap_eV": 0.09, "onset_of_direct_absorption_at_10_per_μm_eV": 3.07, "direct_absorption_at_589_nm_per_μm": 0, "efficiency_of_an_ideal_solar_cell_0.5_μm_thick_by_direct_absorption_percent": 5.5}, "structure": {"cell": {"a": 4.883, "b": 8.449, "c": 4.984, "beta": 109.3}, "sites": [["Li", "2a", 0, 0, 0], ["Li", "2a", 0, 0.3216, 0], ["Li", "2a", 0, 0.6757, 0], ["Li", "2b", 0, 0.1634, 0.5], ["Fe", "2b", 0, 0.831, 0.5], ["Al", "2b", 0, 0.4969, 0.5], ["O", "4c", 0.2146, 0.6653, 0.7254], ["O", "4c", 0.242, 0.8424, 0.2791], ["O", "4c", 0.2491, 0.4816, 0.2774]], "relaxed_in": "r²SCAN+U (U = 2.5 eV on Fe)", "starting_structure": "a calculated one from the Open Quantum Materials Database"}, "ground_state": {"method": "r²SCAN+U", "program": "dft", "energy_above_hull_meV_per_atom": 0, "magnetic_order": "antiferromagnetic", "kind_of_order_is_decided_in_this_method": false}, "notes_on_the_results": {"notes": ["Every transition is moved up by 1.06 eV, which makes the least direct gap 2.86 eV, as in HSE06. That is also its band gap, to within 0.02 eV.", "The transition across r²SCAN+U's least direct gap is weak: its Kane energy 2|p|²/m is 0.05 eV, as a mean over polarisations. No transition at that point up to 3.0 eV higher has a mean Kane energy of 1 eV.", "Some polarisation reaches 1 per μm at 2.88 eV, and at 3.01 eV all of them do, a spread of 0.13 eV. The first polarisation lies along b and the last nearly perpendicular to the ab plane, 90° apart.", "Up to 10 eV, the mean ε₂, smoothed by 0.1 eV, has peaks of 9.5 at 3.7 eV, 5.5 at 5.1 eV and 4.3 at 5.8 eV.", "Sunlight (AM1.5G) offers 2.8 mA/cm² above the band gap of 2.84 eV, of which a film 500 nm thick on a mirror, with no reflection at its front, absorbs 2.3. With only the radiative loss of a perfect absorber with that gap, a film's efficiency would be 5.5%.", "The remaining notes are on the crystal's structure and ground state.", "The magnetic order is undecided, since the lowest states are too close to rank with confidence.", "The gap depends on the order: in r²SCAN+U and on the same k-points, another state, with a net moment of 3.0 μB per formula unit, has a gap that is 0.28 eV narrower."]}, "run_times": {"this_property": ["HSE06 single point with band energies (24 atoms, 45 k-points, bands at 9 k-points, spin-polarised): 96 s on 16 vCPUs (Intel Xeon).", "r²SCAN+U single point with independent-particle optics (24 atoms, 256 k-points, 130 bands, k·p interpolation between the k-points, spin-polarised): 2.2 min on 16 vCPUs (Intel Xeon).", "r²SCAN+U single point with independent-particle optics (24 atoms, 256 k-points, 1 k-point for the optics, 41 empty bands, spin-polarised): 80 s on 16 vCPUs (Intel Xeon).", "Together these used 83 vCPU-minutes."]}}